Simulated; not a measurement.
{"formula": "PuSnBr5", "space_group": "P-1", "property": "orbital make-up of the electronic states", "method": {"name": "r²SCAN+rVV10, with Löwdin's projections of the states", "program": "our DFT code", "known_error": "In our tests on 61 crystals, our DFT code and VASP agreed within 0.05 eV on a centre and 1 point on a share nine times in ten, but another choice of orbitals often changes a share by 10 to 60% of itself, and typically moves a centre by 0.1 eV, or by 0.3 for an early metal's d and 0.7 for a metal's p."}, "notes": ["Our DFT code projects the states on free atoms' orbitals, made orthogonal by Löwdin's method, and our own script averages over energy, so counts and shares are approximate.", "A shell's centre is the mean energy of the middle 80% of its filled states, over all its element's atoms, and its marks are the means around their 10% and 90% points. Its count includes its share of the bonds, so a formally empty shell has one too.", "Energies are from the valence-band top, and states are counted down to −12 eV, or −17 for Pu 6d, Sn 5s, Sn 5p and Br 4p. A shell may have gaps between its marks, so its centre is a mean and needn't be a level. Weight in a distant band can pull a mark far out, and the centre too.", "In reality the 5f states of Pu are much changed by spin–orbit coupling and by correlation, which are left out, so their figures are only a rough guide.", "The shares of the highest filled and the lowest empty state are means over any states that are degenerate with them. Those within 0.3 eV can differ, since a flatter band nearby can outweigh that state.", "The rest of the states lies in shells that aren't named, such as most elements' outer s, or in no orbital, as between the atoms. Most metals' empty p shells aren't projected on, so their neighbours' counts and shares take in part of that weight.", "The d shell of Pu is wide enough to take in part of the neighbours' states, so its weight in the filled states can be too high.", "These states are calculated without spin–orbit coupling, which would split Br 4p and Sn 5p.", "The remaining notes are on the crystal's structure and ground state.", "A partly filled 5f shell has several states in r²SCAN, and a calculation can end in one that is up to 0.1 eV per atom above the lowest, with another gap and another ranking of the magnetic orders.", "r²SCAN puts the filled 5f levels of plutonium too high and the empty ones too low, so the real gap may be much wider than r²SCAN's, as it was by 1.5 to 2 eV in our tests of three dioxides.", "r²SCAN+rVV10 can choose the wrong magnetic order, or give one to a crystal that really has none."], "caution": "The crystal's structure or ground state is in some doubt; see the notes after the results.", "values": {"filled_shells": {"Pu 6d": {"electrons_per_atom": 1.9, "centre_eV": null, "lower_mark_eV": null, "upper_mark_eV": -2.0}, "Pu 5f": {"electrons_per_atom": 5.3, "centre_eV": -0.62, "lower_mark_eV": -2.0, "upper_mark_eV": 0.0}, "Sn 5s": {"electrons_per_atom": 1.9, "centre_eV": -4.97, "lower_mark_eV": -7.2, "upper_mark_eV": -0.6}, "Sn 5p": {"electrons_per_atom": 1.5, "centre_eV": null, "lower_mark_eV": null, "upper_mark_eV": -1.4}, "Br 4p": {"electrons_per_atom": 5.3, "centre_eV": -2.52, "lower_mark_eV": -4.0, "upper_mark_eV": -1.2}}, "shares_within_0.3_eV_of_the_valence_band_top_percent": {"Pu 5f": 90, "Br 4p": 9, "the rest": 1}, "shares_within_0.3_eV_of_the_conduction_band_bottom_percent": {"Pu 5f": 92, "Br 4p": 6, "Pu 6d": 2, "the rest": 1}, "shares_of_the_highest_filled_state_percent": {"Pu 5f": 85, "Br 4p": 12, "Sn 5s": 1, "the rest": 1}, "shares_of_the_lowest_empty_state_percent": {"Pu 5f": 95, "Br 4p": 3, "Pu 6d": 2, "the rest": 1}, "other_spins_edge_below_the_valence_band_top_eV": 0.48, "other_spins_edge_above_the_conduction_band_bottom_eV": 1.66, "top_and_bottom_have_opposite_spins": false}, "structure": {"cell": {"a": 4.431, "b": 7.749, "c": 13.317, "alpha": 89.45, "beta": 88.9, "gamma": 89.86}, "sites": [["Pu", "2i", 0.2494, 0.4291, 0.347], ["Sn", "2i", 0.3466, 0.9246, 0.8554], ["Br", "2i", 0.2466, 0.3567, 0.7182], ["Br", "2i", 0.2512, 0.6883, 0.5163], ["Br", "2i", 0.2522, 0.8414, 0.0707], ["Br", "2i", 0.2587, 0.3622, 0.1294], ["Br", "2i", 0.2658, 0.0593, 0.3307]], "relaxed_in": "r²SCAN+rVV10", "starting_structure": "a calculated one from the Alexandria database"}, "ground_state": {"method": "r²SCAN+rVV10", "program": "our DFT code", "energy_above_hull_meV_per_atom": null, "magnetic_order": "ferromagnetic", "kind_of_order_is_decided_in_this_method": false}, "notes_on_the_results": {"notes": ["Part of Pu 6d lies far down, among the s bands, which pull its lower mark down to −14.9 eV, and can pull its centre too, which comes out at −5.35 eV, so neither is given as a value.", "Part of Sn 5p lies far down, among the s bands, which pull its lower mark down to −13.6 eV, and can pull its centre too, which comes out at −4.02 eV, so neither is given as a value.", "The remaining notes are on the crystal's structure and ground state.", "The crystal's relaxation began in space group P2_1/m with 14 atoms in the primitive cell, and didn't keep that symmetry.", "The ground state's moments on plutonium are the spins alone, without the orbital moments that spin–orbit coupling brings. The real moments on plutonium, and their order, may be quite different, or they may vanish.", "The magnetic order is undecided, since the lowest states are too close to rank with confidence.", "The crystal's relaxation moved far from the starting structure.", "The f electrons can settle in several states here, and a plain start needn't reach the lowest. So after a first relaxation and search of the magnetic orders, our DFT code searched for it, on coarse settings and with no symmetry imposed. The r²SCAN+rVV10 structure and order were then found again, starting from that search's orbitals. A lower state may still exist, as in a larger cell. The crystal isn't compared with competing phases, since their orbitals weren't searched in that way. The ground state wasn't run with spin–orbit coupling."]}, "run_times": {"this_property": ["Our DFT code, r²SCAN+rVV10 single point with density of states (14 atoms, 84 k-points, 455-point k-mesh for the density of states, spin-polarised): 6.0 min on 16 vCPUs (Intel Xeon)."]}}